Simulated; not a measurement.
{"material": "amorphous Sb₁₉As₁₅Se₆₆", "nominal_atomic_percent": {"As": 15.0, "Sb": 19.0, "Se": 66.0}, "how_its_cells_were_made": "A learned potential (a NEP) cooled 6 melts of about 100 atoms (starting temperature 1200 K) at 0.7 K/ps, under 0.3 GPa, and another, PET-MAD, annealed them. VASP, in r²SCAN+rVV10 without spin, then relaxed each glass's atoms and volume at 0 K. The melts were cooled under a load, which was chosen to bring six trial glasses near their measured densities. So fast a quench leaves more disorder than a real glass has, and the composition may really crystallise or unmix.", "cell": "Number 1 of 6. One cell's values scatter about the glass's.", "atoms_in_the_cell": {"As": 15, "Sb": 19, "Se": 66}, "structure": {"method": "A learned potential's quench, last relaxed in r²SCAN+rVV10 by our DFT code.", "cubic_cell_side_angstrom": 14.371, "positions_angstrom": {"As": [[1.96, 7.17, 6.29], [12.79, 8.64, 10.25], [8.32, 1.56, 11.95], [10.65, 6.44, 13.91], [12.31, 13.23, 9.44], [8.76, 13.65, 7.53], [12.68, 2.42, 2.47], [1.77, 7.26, 12.84], [7.43, 8.92, 2.95], [10.14, 7.06, 6.71], [7.85, 10.9, 10.55], [6.31, 12.5, 2.42], [6.45, 3.74, 2.92], [1.73, 1.59, 3.85], [9.29, 13.52, 0.35]], "Sb": [[1.94, 12.07, 6.09], [7.36, 2.94, 8.35], [4.19, 9.74, 11.2], [2.47, 11.87, 1.75], [5.2, 5.62, 12.47], [9.01, 7.51, 10.66], [4.1, 4.94, 8.54], [13.44, 0.43, 5.65], [14.16, 11.35, 12.56], [12.57, 0.29, 13.61], [13.74, 10.12, 3.78], [0.93, 3.27, 12.65], [7.74, 10.59, 6.87], [10.59, 3.25, 6.15], [10.6, 7.22, 2.89], [5.29, 6.84, 4.58], [2.52, 12.77, 9.74], [13.97, 5.07, 8.91], [4.17, 8.72, 0.89]], "Se": [[8.51, 2.93, 3.49], [13.18, 6.92, 3.47], [13.55, 11.65, 8.03], [9.25, 9.63, 12.12], [12.56, 3.1, 12.95], [5.47, 3.54, 6.73], [8.15, 1.33, 6.38], [4.5, 12.35, 11.36], [11.85, 12.08, 11.45], [2.0, 10.08, 14.29], [11.06, 9.28, 6.15], [8.64, 5.92, 12.69], [12.32, 12.48, 6.13], [9.51, 10.51, 8.84], [3.12, 13.99, 0.44], [0.01, 5.7, 12.98], [1.02, 10.72, 10.33], [2.58, 2.11, 6.06], [5.7, 8.9, 13.17], [11.61, 0.71, 3.85], [10.38, 1.17, 10.68], [7.51, 10.77, 1.3], [6.37, 5.29, 9.88], [8.89, 12.45, 5.42], [5.13, 1.74, 2.95], [10.12, 8.54, 0.73], [10.47, 9.77, 3.95], [2.76, 6.42, 4.1], [12.4, 1.94, 7.51], [0.44, 7.5, 9.44], [14.04, 8.4, 1.84], [14.25, 1.3, 1.03], [10.34, 1.29, 0.32], [6.76, 1.09, 10.11], [8.85, 6.5, 4.79], [13.94, 0.54, 10.02], [6.58, 12.66, 7.99], [1.32, 3.43, 10.1], [4.19, 0.33, 6.39], [7.95, 13.66, 12.65], [3.18, 6.36, 0.25], [3.45, 11.0, 7.83], [12.42, 12.24, 0.85], [4.98, 12.5, 0.33], [1.29, 4.91, 6.87], [4.17, 7.35, 7.4], [10.08, 5.05, 1.45], [0.01, 3.3, 3.97], [11.29, 3.3, 10.95], [11.5, 6.64, 10.38], [5.56, 9.49, 4.38], [3.8, 13.23, 4.62], [3.14, 2.87, 2.38], [9.55, 4.32, 8.33], [4.03, 3.24, 12.27], [14.15, 12.47, 2.43], [6.28, 6.97, 1.99], [6.29, 9.21, 9.69], [7.87, 14.31, 2.11], [13.15, 8.89, 12.61], [5.59, 2.1, 13.73], [1.9, 9.98, 4.54], [3.28, 6.6, 11.01], [12.04, 5.65, 6.24], [6.89, 3.71, 0.37], [0.93, 14.24, 11.83]]}}, "density": {"method": "The volume that VASP's r²SCAN+rVV10 gave after the learned potential's quench.", "known_error": "It was about 4% under the measured density in 32 chalcogenide glasses and films.", "g_per_cm3": 4.84}, "thermal_conductivity": {"method": "Calculated by the harmonic theory of Allen and Feldman, in r²SCAN+rVV10 without spin, by our plane-wave PAW DFT code. That relaxed the cell's atoms again at its volume, to 0.003 eV/Å, and found its force constants by perturbation theory, at 300 eV and Γ. They were interpolated to 4×4×4 wavevectors. The long-ranged forces of the Born charges are left out in this cell, where the filled and empty levels at that k-point, which may be a defect's, lie within 0.5 eV, and the levels there are smeared by 0.05 eV. A mode's diffusivity sums its couplings to the others by the heat flux, and we gave that sum's delta function a Gaussian's standard deviation of 0.34 meV, which is four spacings of the lower half of the modes. The modes have Bose–Einstein statistics, and the structure is frozen at every temperature. Anharmonicity, the long free paths of sound waves, any electrons' heat and a film's interfaces are left out.", "known_error": "It usually reads low, and it failed its check on changes. For about 35 chalcogenide glasses and films at room temperature, it gave a median of about 0.75 of the measured value, and 0.6 to 1.15 for eight in ten. Most bulk selenides read about 0.7, as did Ge₂Sb₂Te₅, the best-measured film, while one laboratory's films and two Te-rich glasses mostly read high. It followed the changes among bulk Ge–Ga–Se glasses, but among like tellurides it did worse than assuming none. Other temperatures are unchecked, and many such glasses soften or crystallise below 600 K.", "at_300_k_w_per_m_k": 0.153, "along_x_y_and_z_at_300_k_w_per_m_k": [0.165, 0.15, 0.145], "by_temperature_w_per_m_k": {"100 K": 0.141, "150 K": 0.148, "200 K": 0.151, "250 K": 0.153, "300 K": 0.153, "400 K": 0.154, "500 K": 0.155, "600 K": 0.155}}, "run_times": ["r²SCAN+rVV10 relaxation, perturbation theory and Allen–Feldman sums in our DFT code (100 atoms): 1,107 s on 16 vCPUs (AMD EPYC)."]}